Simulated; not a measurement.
{"series": "Reductive elimination of H–tBu from MH(tBu), in the gas", "what_changes": "the central atom, M", "about": "These values are gathered from the members' own records, and the series may have further members that aren't given here. A pair of members is compared in the methods that have both. The methods disagree on it if two put it in opposite orders, each by more than any stated margin, and it's otherwise too close to tell if one is within that margin. Signs are counted likewise. A percentage is null where the mean size is within the margin. Agreement between methods doesn't show that they're right.", "quantities": [{"quantity": "the reaction's enthalpy at 298 K, in kJ/mol", "methods_and_checks": ["Single points, in Gaussian bases, on PBE0-D3(BJ) structures, with shared vibrational and spin–orbit terms. CCSD(T) is in a triple-zeta basis, with MP2's correction to quadruple zeta. A member may never have been made. The check that follows covers only the members that are marked as within it. On 16 measured enthalpies of reductive elimination (of H2, CH4, SiH4 or a halogen, mostly from groups 13 and 14), ωB97M-V is off by a mean of 11 kJ/mol (3.7%), and passes the marks that were set beforehand."], "members": [{"member": "ZnH(tBu)", "ωB97M-V": -60.8, "PBE0-D3(BJ)": -58.4, "r²SCAN-D4": -42.2, "ωB97M(2)": -55.7, "CCSD(T)": -45.6}, {"member": "SeH(tBu)", "ωB97M-V": 157.0, "PBE0-D3(BJ)": 168.7, "r²SCAN-D4": 169.9, "ωB97M(2)": 167.8, "CCSD(T)": 163.5}, {"member": "TeH(tBu)", "note": "Te has a degenerate ground state, whose spin–orbit lowering (about 27 kJ/mol to first order) is treated only roughly, and may be missed in part or wholly. Every method shares that error.", "ωB97M-V": 66.5, "PBE0-D3(BJ)": 79.4, "r²SCAN-D4": 74.5, "ωB97M(2)": 78.0, "CCSD(T)": 76.5}], "agreement": {"margin": 4.0, "all methods": {"on_each_member's_sign": {"agree": 3, "disagree": 0}, "on_each_pair's_order": {"agree": 3, "disagree": 0}}, "PBE0-D3(BJ) against ωB97M-V": {"on_each_member's_sign": {"agree": 3, "disagree": 0}, "on_each_pair's_order": {"agree": 3, "disagree": 0}, "mean_difference": 9.0, "mean_absolute_difference_as_percent_of_the_mean_size": 9.5, "mean_absolute_difference_in_changes_between_members_as_percent_of_their_mean_size": 4.8}, "r²SCAN-D4 against ωB97M-V": {"on_each_member's_sign": {"agree": 3, "disagree": 0}, "on_each_pair's_order": {"agree": 3, "disagree": 0}, "mean_difference": 13.2, "mean_absolute_difference_as_percent_of_the_mean_size": 13.9, "mean_absolute_difference_in_changes_between_members_as_percent_of_their_mean_size": 4.9}, "ωB97M(2) against ωB97M-V": {"on_each_member's_sign": {"agree": 3, "disagree": 0}, "on_each_pair's_order": {"agree": 3, "disagree": 0}, "mean_difference": 9.13, "mean_absolute_difference_as_percent_of_the_mean_size": 9.6, "mean_absolute_difference_in_changes_between_members_as_percent_of_their_mean_size": 2.9}, "CCSD(T) against ωB97M-V": {"on_each_member's_sign": {"agree": 3, "disagree": 0}, "on_each_pair's_order": {"agree": 3, "disagree": 0}, "mean_difference": 10.6, "mean_absolute_difference_as_percent_of_the_mean_size": 11.2, "mean_absolute_difference_in_changes_between_members_as_percent_of_their_mean_size": 4.0}}}]}